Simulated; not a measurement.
{"formula": "Ni2Ge3S3", "space_group": "R-3", "property": "electric field gradients and quadrupole couplings", "method": {"name": "r²SCAN", "program": "our DFT code", "known_error": "In our tests on 74 crystals, none a known magnet or with a U, 83 quadrupole couplings lay typically 10% from the measured ones, but small ones can be far off, and in four salts with nearly degenerate d orbitals Fe's Mössbauer splittings were mostly 1.6 to 3 times too large."}, "notes": ["The gradients are for atoms at rest. Vzz is the tensor's principal value of largest size. A coupling is the size of eQVzz/h, for the isotope's tabulated quadrupole moment Q (Stone, IAEA, INDC(NDS)-0833, 2021). A site's number counts its element's sites in the structure's order.", "The gradients are those of the magnetic state, whose order, uneven filling of the orbitals or slight distortion can give a site a gradient or an asymmetry that the structure's symmetry forbids. Where it makes a site's atoms differ, the largest is given. An NQR line leaves out the hyperfine field of that order, which would split it.", "The remaining notes are on the crystal's structure and ground state.", "r²SCAN can give a metal moments that are too large, or that the real one lacks, and can choose the wrong order."], "caution": "Some of these results are doubtful; see the notes after them.", "values": {"sites": {"Ni1": {"Vzz_1e21_V_per_m2": -1.45, "asymmetry": 0.0, "isotope": "61Ni", "quadrupole_coupling_size_MHz": 5.68, "highest_NQR_line_MHz": 2.84}, "Ni2": {"Vzz_1e21_V_per_m2": 0.95, "asymmetry": 0.82, "isotope": "61Ni", "quadrupole_coupling_size_MHz": 3.73, "highest_NQR_line_MHz": 2.06}, "Ge1": {"Vzz_1e21_V_per_m2": -15.7, "asymmetry": 0.78, "isotope": "73Ge", "quadrupole_coupling_size_MHz": 74.4, "highest_NQR_line_MHz": 11.8}, "Ge2": {"Vzz_1e21_V_per_m2": -15.2, "asymmetry": 0.77, "isotope": "73Ge", "quadrupole_coupling_size_MHz": 71.9, "highest_NQR_line_MHz": 11.4}, "S1": {"Vzz_1e21_V_per_m2": -3.05, "asymmetry": 0.93, "Vzz_axis": "at 34° to its shortest bond (to Ni)", "isotope": "33S", "quadrupole_coupling_size_MHz": 5.11, "highest_NQR_line_MHz": 2.9}, "S2": {"Vzz_1e21_V_per_m2": -2.42, "asymmetry": 0.8, "Vzz_axis": "at 44° to its shortest bond (to Ni)", "isotope": "33S", "quadrupole_coupling_size_MHz": 4.06, "highest_NQR_line_MHz": 2.24}}}, "structure": {"cell": {"a": 11.553, "c": 14.165}, "sites": [["Ni", "6c", 0, 0, 0.2454], ["Ni", "18f", 0.0002, 0.4994, 0.7557], ["Ge", "18f", 0.0152, 0.8353, 0.337], ["Ge", "18f", 0.0545, 0.4547, 0.6025], ["S", "18f", 0.0238, 0.8383, 0.8341], ["S", "18f", 0.0524, 0.4542, 0.0969]], "relaxed_in": "r²SCAN", "starting_structure": "a calculated one from the Alexandria database"}, "ground_state": {"method": "r²SCAN", "program": "our DFT code", "energy_above_hull_meV_per_atom": 61, "magnetic_order": "ferromagnetic"}, "notes_on_the_results": {"notes": ["By Löwdin's projections, S1's p orbital along the axis of Vzz holds 1.59 electrons, and the two across it 1.46 each on average; S2's p orbital along the axis of Vzz holds 1.59 electrons, and the two across it 1.47 each on average. These counts move charge from anions to cations, so they compare only between sites with like neighbours, and to about 0.03 electron. In our tests an imbalance of under 0.2 electron followed the gradient poorly.", "The gradient at Ni1 and Ni2 is less sure than the known error says. In our repeats of gradients over 0.3 × 10²¹ V/m² that passed our other checks, our DFT code's and VASP's sizes differed by over a quarter at 17 of 48 sites of Ni and 12 of 44 of Ir, against 4% of all others.", "At Ni1, Ni2, Ge1 and Ge2, a coarser mesh of k-points may change the gradient by up to a quarter, or by 0.04 × 10²¹ V/m² where it is small.", "Where the asymmetry is near 1, Vzz's sign and axis say little."]}, "run_times": {"this_property": ["Our DFT code, r²SCAN single point with electric field gradients, 2 runs (32 atoms, spin-polarised): 60 s (196 k-points) and 99 s (108 k-points) on 16 vCPUs.", "Our DFT code, r²SCAN single point (32 atoms, 6×6×6 k-mesh, spin-polarised): 8.1 min on 16 vCPUs (Intel Xeon).", "Together these used 2.9 vCPU-hours."]}}